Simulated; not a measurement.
{"material": "amorphous Fe₇₁B₁₈Mo₁₁", "nominal_atomic_percent": {"B": 18.0, "Fe": 71.0, "Mo": 11.0}, "how_its_cells_were_made": "The learned potential PET-OMat-S 1.0 cooled 4 melts of about 100 atoms (starting temperature 3000 to 3300 K) at 83 to 90 K/ps, with its pressure corrected to DFT's, to 45% of their starting temperature, and then to 300 K in a few ps. VASP, in r²SCAN at one k-point, with collinear spin from a ferromagnetic start, then relaxed each glass's atoms and volume at 0 K. So fast a quench leaves more disorder than a real glass has, and the composition may really crystallise or unmix.", "cell": "Number 4 of 4. One cell's values scatter about the glass's.", "atoms_in_the_cell": {"B": 18, "Fe": 71, "Mo": 11}, "structure": {"method": "A learned potential's quench, relaxed in r²SCAN by VASP.", "cubic_cell_side_angstrom": 10.386, "positions_angstrom": {"B": [[1.17, 0.88, 1.38], [2.63, 0.05, 2.09], [7.7, 3.91, 9.2], [1.94, 2.47, 6.54], [1.98, 9.56, 7.91], [1.2, 3.89, 3.11], [3.97, 6.46, 2.47], [9.32, 9.1, 0.37], [1.78, 7.52, 0.46], [1.9, 4.39, 9.7], [4.94, 3.13, 2.25], [7.07, 3.47, 7.51], [8.31, 2.6, 2.07], [9.19, 1.26, 8.71], [4.82, 8.44, 7.97], [8.67, 7.52, 4.3], [7.65, 10.31, 3.29], [9.81, 4.0, 5.95]], "Fe": [[0.07, 2.05, 5.61], [9.98, 6.98, 0.84], [7.4, 6.24, 3.03], [1.15, 3.97, 7.73], [9.1, 9.83, 4.65], [5.81, 7.33, 1.58], [6.97, 3.84, 3.3], [8.68, 1.67, 3.91], [5.11, 9.29, 9.98], [3.42, 5.16, 8.57], [6.5, 10.04, 8.06], [5.32, 9.35, 6.09], [0.03, 2.51, 1.98], [9.55, 3.87, 3.72], [4.15, 0.16, 3.72], [6.54, 1.53, 2.71], [0.61, 8.09, 7.48], [10.22, 0.52, 10.29], [2.12, 2.59, 4.49], [8.61, 0.73, 6.69], [6.75, 7.66, 8.05], [8.3, 8.43, 2.23], [2.99, 7.94, 8.91], [6.94, 8.73, 4.3], [0.92, 0.58, 3.6], [5.16, 5.43, 4.06], [7.27, 5.79, 10.23], [9.75, 4.8, 9.54], [5.54, 4.18, 8.71], [6.67, 6.85, 5.58], [6.7, 0.64, 5.09], [7.72, 5.5, 7.67], [5.43, 5.09, 1.45], [1.73, 6.77, 2.55], [0.78, 9.84, 5.83], [7.32, 0.34, 0.21], [7.36, 8.27, 10.34], [3.06, 2.55, 8.35], [2.96, 6.41, 4.66], [8.56, 5.5, 5.2], [1.06, 4.7, 1.22], [7.88, 3.03, 5.67], [9.83, 6.15, 3.07], [1.0, 9.22, 1.43], [2.3, 8.97, 3.87], [9.12, 7.18, 8.97], [4.61, 6.56, 6.81], [1.1, 4.78, 5.01], [8.64, 4.62, 1.46], [8.87, 9.58, 8.64], [3.16, 5.94, 0.53], [9.21, 3.13, 7.79], [2.66, 0.33, 10.12], [9.02, 2.59, 0.01], [10.06, 5.75, 7.15], [6.05, 4.51, 6.04], [7.27, 1.87, 8.69], [5.04, 1.42, 9.45], [1.12, 2.54, 10.11], [3.89, 10.33, 7.97], [2.96, 0.79, 5.85], [1.19, 6.3, 9.25], [5.1, 6.75, 9.52], [2.98, 8.46, 6.32], [0.73, 8.82, 9.58], [9.22, 0.36, 1.99], [4.63, 0.91, 1.34], [2.09, 6.22, 6.94], [3.17, 4.59, 3.05], [0.03, 8.57, 3.26], [6.11, 9.6, 2.07]], "Mo": [[8.62, 8.22, 6.49], [3.56, 8.54, 1.44], [4.74, 7.96, 3.98], [3.5, 4.07, 6.15], [0.48, 7.25, 5.17], [6.54, 2.96, 0.62], [0.87, 1.03, 7.93], [2.66, 2.27, 2.16], [5.37, 1.98, 6.89], [4.84, 2.61, 4.41], [3.8, 3.44, 0.25]]}}, "density": {"method": "The volume that VASP's r²SCAN gave after the learned potential's quench.", "known_error": "Against 31 measured amorphous metals it was 3% high on average, and its root-mean-square error in a change was 9%.", "g_per_cm3": 7.73}}